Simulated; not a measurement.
{"formula": "Cu2Au2Sn", "space_group": "P4/mbm", "property": "optical response and colour of a metal", "method": {"name": "r²SCAN", "program": "dft", "known_error": "In our tests on 21 metals, its reflectance near 633 nm missed the measured one by 4 percentage points in the median, but by 19 to 28 in copper, TiN and AuAl₂, and in an earlier test by 38 in VN."}, "notes": ["The spectrum is that of independent particles, without local fields or spin–orbit coupling. The free electrons' damping isn't calculated, but taken as 0.1 eV. The transitions between bands are smeared by 0.1 eV, and their lifetimes, which would smooth peaks and dips, are left out.", "A reflectance is a flat surface's at normal incidence, and the colour is that of its mirror reflection in daylight. They and ε are means over polarisations. The film is free-standing and has that mean ε, and the sunlight is AM1.5G. The sphere is far smaller than the wavelength, and a value for a range is a mean over photon energy.", "r²SCAN puts the filled d bands of Cu and Au too high, so any transitions from them begin too low, in a true metal by some tenths of an eV.", "The lowest plasmon is taken as the first energy at which ε₁ rises through zero with an ε₂ under 2, or under 5 if that zero is sharp. The strongest peak of energy loss can lie far higher. Over 8 eV ε₁ often grazes zero, so the plasmon can be many eV wide, and another zero could have counted. Its energy hasn't been tested against measurement."], "values": {"unscreened_plasma_energy_of_free_electrons_eV": 6.61, "least_unscreened_plasma_energy_over_polarisations_eV": 6.5, "polarisation_of_plasmon_and_onset": "none, as they are those of the mean ε", "lowest_plasmon_eV": 12.11, "interband_onset_eV": null, "reflectance_percent": {"450 nm": 63, "550 nm": 70, "633 nm": 73, "650 nm": 74}, "permittivity_at_633_nm": {"ε1": -16, "ε2": 17}, "interband_ε2": {"0.5 eV": 105, "0.75 eV": 85, "1 eV": 62, "1.25 eV": 37, "1.5 eV": 21, "2 eV": 16, "3 eV": 11, "5 eV": 4.9}, "plasmonic_quality_−ε1/ε2_at_633_nm": 0.95, "colour_CIELAB": {"L*": 87, "a*": 1, "b*": 6, "C*": 6}, "sunlight_absorbed_by_an_opaque_piece_percent": 23, "daylight_through_a_10_nm_film_percent": 25, "width_of_hyperbolic_range_eV": 0.0, "absorption_of_a_small_sphere_in_water_um2_per_um3": {"400 to 700 nm": 16, "700 to 1350 nm": 2.2}, "mean_interband_ε2_from_800_to_2500_nm": 60}, "structure": {"cell": {"a": 7.413, "c": 3.046}, "sites": [["Cu", "4g", 0.1571, 0.6571, 0], ["Au", "4h", 0.3613, 0.8613, 0.5], ["Sn", "2b", 0, 0, 0.5]], "relaxed_in": "r²SCAN", "starting_structure": "a calculated one from the Alexandria database"}, "ground_state": {"method": "r²SCAN", "program": "dft", "energy_above_hull_meV_per_atom": 99, "magnetic_order": "none"}, "notes_on_the_results": {"notes": ["The free electrons' plasma energy is 6.61 eV (6.7 across c and 6.5 along c). With the transitions between bands, the lowest plasmon lies at 12.11 eV, where the mean ε₁ rises through zero and ε₂, with the free electrons' part, is 1.5.", "The mean ε₂ of the transitions between bands is already over 1 at 0.3 eV, the lowest energy that is looked at, so no onset is given. A clear window, in which it stays under 1 just above the plasmon, is looked for only where the plasmon lies under 5 eV.", "At 633 nm, depending on the polarisation, it reflects 71% across c and 77% along c, a contrast of 6 points.", "The absorption of a small sphere of it in water has no strong, clear peak between 0.5 and 5 eV, but rises to 106 μm² per μm³ by 5 eV. The sphere's plasmon needs ε₁ near −3.5 and a small ε₂."]}, "run_times": {"this_property": ["r²SCAN single point with independent-particle optics (10 atoms, 350 k-points, 175-point k-mesh for the optics, 143 bands, k·p interpolation between the k-points): 2.1 min on 4 vCPUs (Intel Xeon)."]}}